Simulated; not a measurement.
{"formula": "Mg4Zn5", "space_group": "I4/mmm", "property": "plasma frequency and Fermi velocity", "method": {"name": "r²SCAN", "program": "The DFT code and BoltzTraP2 26.3.1", "known_error": "In our tests on 28 metals, its plasma frequencies missed the measured ones by 13% in the median and were mostly too high, most of all in the magnets Fe and FeSn, at 1.7 and 2.6 times the measured."}, "notes": ["BoltzTraP2 interpolated the bands from 2112 irreducible k-points. The sums over the Fermi surface are at 300 K, without spin–orbit coupling. The plasma frequency is Drude's, unscreened. All electrons are taken to have one mean free path λ, which isn't calculated. Correlations that make electrons heavier are left out."], "values": {"plasma_frequency_eV": 7.6, "rms_fermi_velocity_1e5_m_per_s": 11.4, "resistivity_times_mean_free_path_1e-16_ohm_m2": 10.2, "lowest_plasma_frequency_eV": 7.31, "highest_plasma_frequency_eV": 8.14, "resistivity_times_mean_free_path_along_best_axis_1e-16_ohm_m2": 9.35, "resistivity_times_mean_free_path_along_worst_axis_1e-16_ohm_m2": 10.7}, "structure": {"cell": {"a": 8.658, "c": 4.144}, "sites": [["Mg", "8i", 0.3148, 0, 0], ["Zn", "2a", 0, 0, 0], ["Zn", "8h", 0.3432, 0.3432, 0]], "relaxed_in": "r²SCAN", "starting_structure": "a calculated one from the Alexandria database"}, "ground_state": {"method": "r²SCAN", "program": "dft", "energy_above_hull_meV_per_atom": 112, "magnetic_order": "none"}, "notes_on_the_results": {"notes": ["The plasma frequency is 7.31 eV in the ab plane and 8.14 along c, with a root mean square of 7.60. On their own k-mesh, these sums have 0.30 states per eV and atom at the Fermi level.", "The resistivity times λ is 10.7 × 10⁻¹⁶ Ω m² in the ab plane and 9.35 along c, with a harmonic mean of 10.2."]}, "run_times": {"this_property": ["r²SCAN single point with band energies (9 atoms, 320 k-points, bands at 78 k-points): 15 s on 4 vCPUs (Intel Xeon).", "r²SCAN single point with band energies, 9 runs (9 atoms, 320 k-points): from 7 s (bands at 134 k-points) to 19 s (bands at 357 k-points) on 16 vCPUs, summing to 1.9 min.", "BoltzTraP2, band interpolation and Boltzmann transport, 5 runs (9 atoms, 7 bands): from 12 s (78 irreducible k-points) to 41 s (2,112 irreducible k-points) on 4 vCPUs (Intel Xeon), summing to 1.7 min.", "Together these used 37 vCPU-minutes."]}}